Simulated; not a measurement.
{"formula": "La3AlTe6", "space_group": "Cmc2_1", "property": "dielectric response", "method": {"name": "r²SCAN perturbation theory for the field, and r²SCAN+rVV10 finite displacements for the vibrations, at 0 K", "program": "dft", "known_error": "In our tests against measurements, in r²SCAN, electronic permittivities of main-group and closed-shell compounds were typically 4% too high (65 crystals), and static ones under 20 were 4% off (85, mostly measured at room temperature)."}, "notes": ["In our tests on crystals that have gaps under 1.5 eV and no Pb or Bi, the electronic permittivity was up to 40% off.", "The indices and the reflectance, at normal incidence, hold well below the gap and above the vibrations, and the polarisability is by Clausius and Mossotti's relation. A single permittivity is a mean over directions, and the single index and the reflectance follow from the mean electronic permittivity. The principal indices are listed lowest first, and the birefringence is their spread.", "Tensors have x along a and y in the plane of a and b, and a Born tensor is that of the atom at its site's listed position, with a row for each direction of the field. An element's sites are numbered in the structure's order.", "The listed frequencies are harmonic, at Γ and transverse, with each degenerate set given once. Stability away from Γ wasn't calculated.", "The static permittivity is for a cell that keeps its shape, so it leaves out any part from a piezoelectric strain.", "The values leave out spin–orbit coupling.", "The remaining notes are on the crystal's structure and ground state.", "The gap in r²SCAN+rVV10 is typically 20 to 30% too narrow, by our tests.", "With spin–orbit coupling a gap in r²SCAN+rVV10 is usually too narrow, so it needn't be nearer the real one than the gap without."], "caution": "The crystal's structure or ground state is in some doubt; see the notes after the results.", "values": {"static_permittivity": 13.6, "electronic_permittivity": 7.95, "ionic_permittivity": 5.65, "refractive_index": 2.82, "principal_refractive_indices": [2.78, 2.824, 2.855], "birefringence": 0.076, "reflectance_below_the_gap": 0.227, "electronic_polarisability_Å3_per_formula_unit": 59.7, "static_permittivity_tensor": [[14.5, 0, 0], [0, 12.8, 0], [0, 0, 13.5]], "electronic_permittivity_tensor": [[8.15, 0, 0], [0, 7.73, 0], [0, 0, 7.98]], "born_charges_e": [{"site": "La1", "mean": 3.78, "tensor": [[3.97, 0, 0], [0, 3.71, -0.42], [0, -0.14, 3.66]]}, {"site": "La2", "mean": 4.01, "tensor": [[4.41, 0.39, 0.22], [0.12, 3.76, -0.07], [0.03, -0.04, 3.85]]}, {"site": "Al", "mean": 2.46, "tensor": [[2.14, 0, 0], [0, 2.11, -0.21], [0, 0.03, 3.13]]}, {"site": "Te1", "mean": -2.37, "tensor": [[-2.09, 0, 0], [0, -2.05, 0.01], [0, 0.21, -2.98]]}, {"site": "Te2", "mean": -2.3, "tensor": [[-2.41, 0, 0], [0, -2.35, 0.47], [0, 0.46, -2.13]]}, {"site": "Te3", "mean": -2.58, "tensor": [[-2.98, -0.07, -0.62], [0.04, -1.98, -0.12], [-0.28, -0.08, -2.8]]}, {"site": "Te4", "mean": -2.21, "tensor": [[-2.23, 0.38, 0.14], [0.5, -2.49, -0.31], [0.34, -0.25, -1.9]]}], "infrared_active_frequencies_cm-1": [41, 46, 48, 53, 57, 62, 62, 65, 66, 68, 71, 78, 79, 82, 83, 86, 92, 101, 104, 108, 109, 111, 113, 113, 114, 118, 120, 122, 124, 124, 127, 136, 136, 137, 141, 143, 146, 155, 160, 268, 277, 294, 314, 322], "permittivity_that_each_adds": [0.0, 0.02, 0.0, 0.0, 0.01, 0.04, 0.06, 0.11, 0.01, 0.1, 0.04, 0.04, 0.05, 0.02, 0.11, 0.01, 0.03, 0.04, 0.01, 0.39, 0.0, 0.39, 0.12, 0.25, 0.08, 0.15, 0.49, 0.05, 0.08, 0.03, 0.51, 0.7, 0.22, 0.55, 0.02, 0.0, 0.29, 0.0, 0.21, 0.14, 0.0, 0.12, 0.19, 0.0], "other_optical_frequencies_cm-1": [44, 50, 58, 67, 86, 88, 94, 97, 110, 121, 127, 148, 300], "highest_polar_longitudinal_frequency_cm-1": 326}, "structure": {"cell": {"a": 12.517, "b": 15.355, "c": 7.452}, "sites": [["La", "4a", 0, 0.0986, 0], ["La", "8b", 0.1807, 0.4026, 0.1063], ["Al", "4a", 0, 0.2975, 0.647], ["Te", "4a", 0, 0.2789, 0.2981], ["Te", "4a", 0, 0.458, 0.7836], ["Te", "8b", 0.1626, 0.0357, 0.3024], ["Te", "8b", 0.1676, 0.2359, 0.8146]], "relaxed_in": "r²SCAN+rVV10", "starting_structure": "a calculated one from the Alexandria database"}, "ground_state": {"method": "r²SCAN+rVV10", "program": "dft", "energy_above_hull_meV_per_atom": 30, "magnetic_order": "none"}, "notes_on_the_results": {"notes": ["Of the 5.65 that the ions add to the mean permittivity, 0.70 comes from the vibration at 136 cm⁻¹ (kinetic energy 68% La and 31% Te), 0.55 from that at 137 cm⁻¹ (54% La and 45% Te) and 0.51 from that at 127 cm⁻¹ (58% La and 42% Te). The lowest vibration that adds 0.1 or more is at 65 cm⁻¹ (84% Te and 12% La), and adds 0.11. The polar vibrations' mean frequency, weighted by what each adds and taken over inverse squares, is 117 cm⁻¹. That leaves out those under 62 cm⁻¹, which together add only 0.07.", "The lowest optical vibration's kinetic energy is 66% Te and 34% La, and the highest one's 91% Al.", "The remaining notes are on the crystal's structure and ground state.", "The ground state's band edges weren't searched for again with spin–orbit coupling, so its gap with that may be too wide."]}, "run_times": {"this_property": ["r²SCAN+rVV10 finite-difference Γ-point phonons with their ground state (20 atoms, 24 k-points): 6.4 min on 16 vCPUs (AMD EPYC).", "r²SCAN DFPT permittivity and Born charges with their ground state (20 atoms, 24 k-points, further k-points of its own for the field's response): 4.3 min on 16 vCPUs (Intel Xeon).", "Together these used 2.8 vCPU-hours."]}}